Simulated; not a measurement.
{"formula": "Fe5Rh3", "space_group": "Im-3m", "property": "magnetic ground state among collinear orders", "method": {"name": "r²SCAN", "program": "dft", "known_error": "On metals of V to Ni other than oxides and halides in our tests, it told rightly whether a magnet has a net moment or is an antiferromagnet in 82 of 96, made strong magnets' net moments 14% too large on average, and gave moments to 13 of 22 that have no magnetic order. Its competing phases and elements may have used any of our builds. Put on one zero, their energies agreed within 0.13 meV per atom in nine of ten, but about one magnetic run in fifty ended in another state."}, "notes": ["The moments are spins alone, and a site's is that within a sphere whose radius is about 0.4 of its atom's shortest bond.", "A label such as Fe1 counts that element's sites, in the structure's order.", "Moments that are too large can reverse the polarisation's sign, as they do in iron.", "In our tests r²SCAN made most magnetic metals' net moments too large, a few by over half. A weak moment can be several times too large, and even a large one may not be real."], "caution": "Some of these results are doubtful; see the notes after them.", "structure": {"cell": {"a": 5.932}, "sites": [["Fe", "2a", 0, 0, 0], ["Fe", "8c", 0.25, 0.25, 0.25], ["Rh", "6b", 0, 0.5, 0.5]], "relaxed_in": "r²SCAN", "starting_structure": "a calculated one, made by putting other elements into a structure from the Materials Project or the Crystallography Open Database and relaxing it with the learned potential PET-OMat"}, "values": {"magnetic_order": "ferromagnetic", "kind_of_order_is_decided_in_this_method": true, "net_moment_μB_per_formula_unit": 18.45, "magnetisation_T": 2.06, "site_moments_μB": {"Fe1": 2.88, "Fe2": 3.3, "Rh": 1.03}, "spin_polarisation_at_fermi_level_percent": -43, "list_of_orders": [{"order": "parallel spins", "energy_meV_per_magnetic_atom": 0}, {"order": "spins opposed in 1/4 of the Fe1–Fe2 pairs at 2.57 Å and 1/3 of the Fe2–Fe2 pairs at 2.97 Å", "energy_meV_per_magnetic_atom": 214}, {"order": "spins opposed in 1/4 of the Fe1–Fe2 pairs at 2.57 Å and half of the Fe2–Fe2 pairs at 2.97 Å", "energy_meV_per_magnetic_atom": 224}, {"order": "spins opposed in all of the Fe1–Fe2 pairs at 2.57 Å and none of the Fe2–Fe2 pairs at 2.97 Å", "energy_meV_per_magnetic_atom": 377}]}, "ground_state": {"method": "r²SCAN", "program": "dft", "energy_above_hull_meV_per_atom": 0}, "notes_on_the_results": {"notes": ["By their coarse meshes of k-points, the list's energies can be several meV off.", "The polarisation is averaged over about 0.1 eV, and is negative since it favours the minority spin.", "This is the lowest state found from ten collinear starts. The list's distances and energies, per Fe, are from rougher runs with fewer k-points, on the structure relaxed from parallel spins. With the two compared states relaxed and with the full k-points, the best other state lies 198 meV per Fe higher. The list leaves out further states, from +234 up.", "The ground state leaves out spin–orbit coupling, which is strong on Rh, and can change or remove the moments, and with them the order and any gap."]}}